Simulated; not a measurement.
{"formula": "CrAu6Al2", "space_group": "Fmmm", "property": "plasma frequency and Fermi velocity", "method": {"name": "r²SCAN", "program": "The DFT code and BoltzTraP2 26.3.1", "known_error": "In our tests on 28 metals, its plasma frequencies missed the measured ones by 13% in the median and were mostly too high, most of all in the magnets Fe and FeSn, at 1.7 and 2.6 times the measured."}, "notes": ["BoltzTraP2 interpolated the bands from 2309 irreducible k-points. The sums over the Fermi surface are at 300 K, without spin–orbit coupling. The plasma frequency is Drude's, unscreened. All electrons are taken to have one mean free path λ, which isn't calculated. Correlations that make electrons heavier are left out.", "These are the figures of the magnetic order that is given, and can change much with that order.", "The remaining notes are on the crystal's structure and ground state.", "r²SCAN puts the magnetic metals Cr, Fe and Co too low in energy beside many of their compounds, so one that has been made can seem unstable, most of all where that element is among its competing phases.", "r²SCAN can give a metal moments that are too large, or that the real one lacks, and can choose the wrong order."], "structure": {"cell": {"a": 4.661, "b": 9.044, "c": 14.086}, "sites": [["Cr", "4a", 0, 0, 0], ["Au", "8h", 0, 0.3387, 0], ["Au", "16m", 0, 0.1536, 0.1709], ["Al", "8i", 0, 0, 0.342]], "relaxed_in": "r²SCAN", "starting_structure": "a calculated one from the Alexandria database"}, "values": {"plasma_frequency_eV": 4.83, "rms_fermi_velocity_1e5_m_per_s": 7.81, "resistivity_times_mean_free_path_1e-16_ohm_m2": 17.3, "lowest_plasma_frequency_eV": 3.49, "highest_plasma_frequency_eV": 6.11, "resistivity_times_mean_free_path_along_best_axis_1e-16_ohm_m2": 11.4, "resistivity_times_mean_free_path_along_worst_axis_1e-16_ohm_m2": 31.8}, "ground_state": {"method": "r²SCAN", "program": "dft", "energy_above_hull_meV_per_atom": 2, "magnetic_order": "antiferromagnetic"}, "notes_on_the_results": {"notes": ["The plasma frequency is 6.11 eV along a, 4.52 along b and 3.49 along c, with a root mean square of 4.83. On their own k-mesh, these sums have 0.24 states per eV and atom at the Fermi level.", "The resistivity times λ is 11.4 × 10⁻¹⁶ Ω m² along a, 18.4 along b and 31.8 along c, with a harmonic mean of 17.3."]}, "run_times": {"this_property": ["r²SCAN single point with band energies, 17 runs (18 atoms, 324 k-points, spin-polarised): from 31 s (bands at 59 k-points) to 2.0 min (bands at 320 k-points) on 16 vCPUs (AMD EPYC), summing to 22 min.", "BoltzTraP2, band interpolation and Boltzmann transport, 5 runs (18 atoms, 20 bands): from 8 s (59 irreducible k-points) to 41 s (2,309 irreducible k-points) on 4 vCPUs (AMD EPYC), summing to 87 s.", "Together these used 5.8 vCPU-hours."]}}